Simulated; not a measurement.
{"step": "Ge–H → bare Ge + H in a nearby bond, in a cell of charge +1", "site": "a dangling bond on Ge, backed by three Ge", "place": "1.5 Å into the Ge from interface 2, Ge(001) under GeO₂", "stack": "GeO₂ on Ge(001)", "series": ["H that leaves one passivated site, to end in a nearby bond (at H101, a dangling bond on Ge, backed by three Ge) in a stack of GeO₂ on Ge(001), by the charge", "the step X–H → bare X + H in a nearby bond, in a cell of charge +1 (X is the site's own atom), at the dangling bonds in a stack of GeO₂ on Ge(001)"], "model": "The clean cell has 193 atoms and is 11.4 × 11.4 Å in the plane. It repeats 18 Å of Ge and 11 Å of amorphous GeO₂, with no vacuum. In the plane the Ge has r²SCAN's lattice constant (a = 5.677 Å). The film is one small, fully bonded network of about 3.6 g/cm³, which stands in for the glass. The channel's atoms with one, two and three bonds to O number 4, 4 and 0 at interface 1, and 1, 4 and 3 at interface 2. The cell is one of 48 networks that were annealed by switching bonds under a model of springs, with six H atoms on chosen sorts of site. The learned potential PET-MAD relaxed the lowest, and r²SCAN chose among eight for a low energy, a clean gap, a small field in the channel and a usual density. The cell was aged until 47 anneals and pushes with PET-MAD proposed nothing that r²SCAN put 0.01 eV lower. r²SCAN then relaxed its atoms and its period. A real interface has many local structures, and this is only one.", "method": "Plane-wave PAW DFT in our DFT code, with waves that fade out about a cutoff of 510 eV and end at 561, the one k-point (¼, ¼, ¼) and 0.01 eV of Gaussian smearing. A model of springs sketched routes for this step, with its possible partners and the sides from which they meet. A learned potential followed those, and proposed 4 routes. The meta-GGA r²SCAN took a single point at each one's top, and relaxed the ends of each, with all atoms free in a fixed lattice. It ran a climbing-image nudged elastic band of five inner images on 3 of them, and the one with about the lowest top is given, with a preference for the named bonds and for low ends. That path dipped under an end, so it was run again from the dip. The values in the screened hybrid HSE06 and the double range-separated hybrid HISS are single points on r²SCAN's structures. A charge's periodic images are removed by this study's own solution of Komsa and Pasquarello's model for layered dielectrics. A band edge is the bulk's in the same functional, lined up by the potential in its layer. Every functional's start, top and end were solved with a search for lower electronic states. This is one step at one site of one model, and another mechanism can be lower. The energies have no vibrations, tunnelling or temperature.", "known_errors": "Against 10 measured activation energies of H₂'s reaction with dangling bonds and of the H's loss, with zero-point terms, HSE06 was 0.35 eV off on average (16% of their size). That missed our marks, but beat predicting no change between like cases. The others' mean misses were: HISS 0.36 eV (17%), r²SCAN 0.39 eV (18%). At the Si and Ge of a channel, its barriers counted from H₂ in the gas were on average 0.33 eV too low (21%), and its energies to free an H atom 0.48 eV too high (18%). Some of the measured barriers count from H₂ dissolved in the oxide, which could move that first error by 0.1 eV (6%) either way. Those are all in Si, SiGe, SiC or SiO₂, and no other material's, passivant's or step's energy was checked. This stack's HSE06 barrier for holes from Ge into amorphous GeO₂, as a mean over its interfaces, is 0.64 eV (16%) under the median of 3 laboratories' measurements, which span 0.9 eV. In 162 cases drawn at random, a wider search from another seed found a top over 0.1 eV lower in r²SCAN for 11, by up to 1.05 eV (65% of its barrier). In 124 cases, VASP's r²SCAN barrier on the same structures differed by 0.01 eV on average (0.9%).", "notes": ["The hybrids' values are single points on r²SCAN's path.", "In HSE06, HISS and r²SCAN throughout the step a carrier stays in the stack's own bands, or on atoms further from the site, so the reacting atoms have another charge than the cell's, and the energies have no correction."], "conventions": "The reaction energy is the end's less the start's. Each is this route's own local minimum, with the reactants or the products side by side, and their lowest form can lie well under it. Atoms keep their numbers in the clean stack, but for added ones and the site's own H, which follow those, and z runs across the layers. Each near atom is given in one periodic image, so a bond may cross the cell's edge. An IAO charge is an atom's charge in our DFT code's intrinsic atomic orbitals. This thin cell's gap is wider than the bulk's, so it can hold a carrier on atoms that it would leave in a thick layer.", "bonds_in_r²SCAN": {"broken": ["Ge1–Ge9", "Ge6–H194"], "formed": ["Ge1–H194", "Ge9–H194"]}, "barrier_eV": {"HSE06": 2.04, "HISS": 2.31, "r²SCAN": 1.96}, "reverse_barrier_eV": {"HSE06": 0.62, "HISS": 0.72, "r²SCAN": 0.62}, "reaction_energy_eV": {"HSE06": 1.41, "HISS": 1.59, "r²SCAN": 1.33}, "agreement_of_the_functionals": {"spread_of_the_barrier": "0.35 eV, or 17% of HSE06's barrier", "all_give_the_reaction_energy_one_sign": true}, "paths": {"r²SCAN": {"distance_along_it_angstrom": [0.0, 1.12, 2.32, 3.31, 4.51, 5.39, 6.12], "uncorrected_energy_eV": [0.0, 0.77, 1.32, 1.22, 1.96, 1.45, 1.33], "lengths_angstrom": {"Ge1–Ge9": [2.48, 2.51, 2.47, 2.48, 2.7, 3.19, 3.33], "Ge1–H194": [4.38, 3.34, 3.0, 3.16, 2.15, 1.69, 1.68], "Ge6–H194": [1.53, 1.52, 1.69, 1.77, 2.43, 3.07, 3.38], "Ge9–H194": [3.21, 2.43, 1.71, 1.65, 1.58, 1.67, 1.69]}}}, "hydrogen's_vibrations_in_r²SCAN": {"moving_atoms_with_all_others_held": ["H194"], "harmonic_modes_per_cm": {"start": [546, 583, 2107], "top": ["467i", 458, 1840], "end": [548, 638, 1729]}, "zero_point_energy_to_add_eV": {"barrier": {"H": -0.058, "D": -0.041}, "reverse_barrier": {"H": -0.038, "D": -0.027}, "reaction_energy": {"H": -0.02, "D": -0.014}}}, "rates": {"about": "Estimates as (kT/h) exp(−barrier/kT), with any zero-point term above, and with no entropy or tunnelling. They are for atoms that already lie as at that end, so the supply of a reactant isn't in them. A barrier under 0.15 eV has none, nor has a path with no top between its ends, or an end that is held or that lies over a dip. The isotope ratio is from the harmonic partition functions of the modes above. An error of 0.1 eV is a factor of 18 at 125 °C, and of 6 at 400 °C.", "forward at 125 °C": {"log10_per_second": {"HSE06": -12.2, "HISS": -15.6, "r²SCAN": -11.2}, "spread_in_decades": 4.4, "rate_over_that_with_D_for_every_moving_H": 1.8}, "forward at 400 °C": {"log10_per_second": {"HSE06": -1.7, "HISS": -3.7, "r²SCAN": -1.1}, "spread_in_decades": 2.6, "rate_over_that_with_D_for_every_moving_H": 1.6}, "reverse at 125 °C": {"log10_per_second": {"HSE06": 5.6, "HISS": 4.3, "r²SCAN": 5.6}, "spread_in_decades": 1.3, "rate_over_that_with_D_for_every_moving_H": 1.5}, "reverse at 400 °C": {"log10_per_second": {"HSE06": 8.8, "HISS": 8.0, "r²SCAN": 8.8}, "spread_in_decades": 0.8, "rate_over_that_with_D_for_every_moving_H": 1.4}}, "electrons_in_HSE06": {"gap of Ge, eV": 0.67, "start": {"iao_charges": {"H194": -0.04, "Ge6": -0.01, "Ge1": 0.93, "Ge9": -0.04}, "hirshfeld_spins": {"Ge73": 0.01, "Ge37": 0.01, "Ge50": 0.01, "Ge51": 0.01}}, "top": {"iao_charges": {"H194": 0.07, "Ge6": -0.1, "Ge1": 0.97, "Ge9": -0.04}, "hirshfeld_spins": {"Ge6": 0.01, "Ge29": 0.01, "Ge51": 0.01, "Ge69": 0.01}}, "end": {"iao_charges": {"H194": -0.14, "Ge6": -0.17, "Ge1": 1.1, "Ge9": 0.17}, "hirshfeld_spins": {"Ge73": 0.01, "Ge78": 0.01, "Ge50": 0.01, "Ge51": 0.01}}}, "ends_in_r²SCAN": {"start": [{"atom": "H194", "bonds_angstrom": {"Ge6": 1.527}}, {"atom": "Ge6", "bonds_angstrom": {"H194": 1.527, "Ge16": 2.418, "Ge100": 2.42, "Ge9": 2.435}, "bond_angles_degrees": [102.9, 106.0, 107.7, 109.0, 110.5, 119.4]}, {"atom": "Ge1", "bonds_angstrom": {"O179": 1.757, "O161": 1.784, "Ge10": 2.475, "Ge9": 2.482}, "bond_angles_degrees": [101.4, 109.4, 110.3, 111.5, 111.7, 112.0]}, {"atom": "Ge9", "bonds_angstrom": {"Ge6": 2.435, "Ge17": 2.456, "Ge22": 2.473, "Ge1": 2.482}, "bond_angles_degrees": [99.6, 102.6, 110.1, 111.8, 115.0, 116.3]}], "end": [{"atom": "H194", "bonds_angstrom": {"Ge1": 1.677, "Ge9": 1.686}, "bond_angles_degrees": [163.5]}, {"atom": "Ge6", "bonds_angstrom": {"Ge9": 2.461, "Ge100": 2.479, "Ge16": 2.483}, "bond_angles_degrees": [87.7, 97.8, 104.8]}, {"atom": "Ge1", "bonds_angstrom": {"H194": 1.677, "O179": 1.738, "O161": 1.747, "Ge10": 2.448}, "bond_angles_degrees": [94.9, 103.8, 104.9, 105.3, 118.8, 124.2]}, {"atom": "Ge9", "bonds_angstrom": {"H194": 1.686, "Ge6": 2.461, "Ge17": 2.467, "Ge22": 2.471}, "bond_angles_degrees": [94.4, 97.7, 101.8, 107.8, 112.3, 135.4]}]}, "near_atoms_in_r²SCAN_angstrom": {"start": {"H194": [-0.38, 2.83, -0.24], "Ge9": [0.0, 0.15, 1.49], "Ge1": [1.79, -0.95, 0.18], "O179": [1.11, -1.57, -1.33], "Ge6": [-1.35, 1.76, 0.26], "O161": [2.98, 0.23, -0.43], "Ge100": [-2.65, 1.01, -1.64], "Ge22": [-1.46, -1.34, 2.83], "O149": [-1.63, 0.79, -3.05], "O160": [-3.41, -0.56, -1.32], "Ge17": [1.37, 1.6, 2.93], "O168": [0.2, 2.88, -2.62], "Ge120": [2.0, -2.07, -2.75], "Ge10": [2.88, -2.78, 1.44], "Ge16": [-2.79, 2.99, 1.76], "Ge2": [4.1, 1.43, 0.25], "Ge12": [2.76, 3.04, 1.49], "Ge116": [-0.77, 2.09, -3.86], "O176": [-3.89, 2.14, -2.19], "Ge128": [1.07, 4.41, -2.42], "O171": [3.53, -2.8, -2.34], "Ge3": [1.85, 4.83, 0.01], "Ge30": [-2.82, 0.09, 4.35], "Ge18": [4.31, -1.35, 2.89], "Ge24": [-1.31, 4.44, 3.0], "Ge11": [0.02, -5.56, 1.39], "O154": [5.61, -2.04, -0.67], "Ge7": [-4.08, 4.51, 0.39]}, "top, those over 0.1 Å from the start": {"H194": [0.0, 0.0, 0.0], "Ge9": [-0.12, 0.23, 1.56], "Ge1": [1.88, -1.01, 0.23], "O179": [1.19, -1.69, -1.24], "Ge6": [-1.01, 2.2, 0.05], "Ge100": [-2.57, 1.1, -1.55], "O160": [-3.31, -0.5, -1.24], "Ge10": [2.91, -2.82, 1.54], "Ge16": [-2.74, 2.93, 1.67]}, "end, those over 0.1 Å from the start": {"H194": [0.76, -0.57, 0.81], "Ge9": [-0.36, 0.42, 1.58], "Ge1": [2.12, -1.15, 0.02], "O179": [1.26, -1.64, -1.41], "Ge6": [-1.03, 2.18, -0.01], "Ge100": [-2.61, 1.06, -1.56], "Ge120": [2.06, -2.16, -2.88], "Ge10": [2.99, -2.87, 1.52], "Ge16": [-2.68, 2.94, 1.68], "O171": [3.6, -2.87, -2.42]}}, "other_routes_in_r²SCAN": ["Its top lies 0.08 eV over the given one's.", "Its top lies 0.17 eV over the given one's."], "run_times": ["r²SCAN relaxation in our DFT code (193 atoms): 119 s on 16 vCPUs (AMD EPYC).", "r²SCAN single point with a search for lower states in our DFT code (193 atoms): 159 s on 16 vCPUs (AMD EPYC).", "sketches of the reaction's routes from a model of springs: 3 s on 2 vCPUs (Intel Xeon).", "searches for saddles and their ends with a learned potential, and not DFT (193 atoms): 26 s on one shared H100.", "r²SCAN single point in our DFT code, 4 runs (193 atoms): 148 to 345 s each on 16 vCPUs (AMD EPYC, Intel Xeon).", "r²SCAN relaxation of a reaction's end in our DFT code, 10 runs (193 atoms): 184 to 1,577 s each on 16 vCPUs (AMD EPYC, AMD EPYC 9755, Intel Xeon, Intel Xeon 6975P-C, Intel Xeon Platinum 8375C, Intel Xeon Platinum 8488C).", "r²SCAN elastic band in our DFT code, 4 runs (193 atoms): 1,240 to 3,253 s each on 32 vCPUs (AMD EPYC, Intel Xeon).", "r²SCAN single point with a search for lower states in our DFT code, 3 runs (193 atoms): 15 s each on one H100.", "HSE06 single point with a search for lower states in our DFT code, 3 runs (193 atoms): 46 to 47 s each on one H100.", "HSE06 single point with a search for lower states in our DFT code (193 atoms): 978 s on 32 vCPUs (AMD EPYC).", "HISS single point with a search for lower states in our DFT code, 3 runs (193 atoms): 56 to 59 s each on one H100.", "HISS single point with a search for lower states in our DFT code (193 atoms): 2,036 s on 32 vCPUs (AMD EPYC 9755).", "r²SCAN displacements of hydrogen in our DFT code, 3 runs (193 atoms): 533 to 1,690 s each on 16 vCPUs (AMD EPYC, Intel Xeon)."]}